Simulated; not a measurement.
{"formula": "KRhUS3", "space_group": "Cmcm", "property": "plasma frequency and Fermi velocity", "method": {"name": "r²SCAN", "program": "The DFT code and BoltzTraP2 26.3.1", "known_error": "In our tests on 28 metals, its plasma frequencies missed the measured ones by 13% in the median and were mostly too high, most of all in the magnets Fe and FeSn, at 1.7 and 2.6 times the measured."}, "notes": ["BoltzTraP2 interpolated the bands from 898 irreducible k-points. The sums over the Fermi surface are at 300 K, without spin–orbit coupling. The plasma frequency is Drude's, unscreened. All electrons are taken to have one mean free path λ, which isn't calculated. Correlations that make electrons heavier are left out.", "In reality an actinide's 5f bands are much changed by spin–orbit coupling and by correlation, which are left out, so these figures are only a rough guide wherever those bands reach the Fermi level.", "These are the figures of the magnetic order that is given, and can change much with that order.", "The remaining notes are on the crystal's structure and ground state.", "A partly filled 5f shell has several states in r²SCAN, and a calculation can end in one that is up to 0.1 eV per atom above the lowest, with another gap and another ranking of the magnetic orders.", "The ground state's moments on uranium are the spins alone, without the orbital moments that spin–orbit coupling brings. The real moments on uranium, and their order, may be quite different, or they may vanish.", "r²SCAN puts the filled 5f levels of uranium too high and the empty ones too low, which can close a gap, and then makes its magnetic order unreliable.", "r²SCAN can give a metal moments that are too large, or that the real one lacks, and can choose the wrong order."], "caution": "Some of these results are doubtful; see the notes after them.", "values": {"plasma_frequency_eV": 1.59, "rms_fermi_velocity_1e5_m_per_s": 2.6, "resistivity_times_mean_free_path_1e-16_ohm_m2": 55.5, "lowest_plasma_frequency_eV": 0.06, "highest_plasma_frequency_eV": 2.66, "resistivity_times_mean_free_path_along_best_axis_1e-16_ohm_m2": 20.7, "resistivity_times_mean_free_path_along_worst_axis_1e-16_ohm_m2": null, "spin_polarisation_of_current_percent": -17}, "structure": {"cell": {"a": 3.73, "b": 14.517, "c": 10.159}, "sites": [["K", "4c", 0, 0.2558, 0.25], ["Rh", "4c", 0, 0.5312, 0.25], ["U", "4a", 0, 0, 0], ["S", "4c", 0, 0.9365, 0.25], ["S", "8f", 0, 0.3722, 0.5572]], "relaxed_in": "r²SCAN", "starting_structure": "a calculated one from the Alexandria database"}, "ground_state": {"method": "r²SCAN", "program": "dft", "energy_above_hull_meV_per_atom": 47, "magnetic_order": "ferromagnetic", "kind_of_order_is_decided_in_this_method": false}, "notes_on_the_results": {"notes": ["The plasma frequency is 2.66 eV along a, 0.73 along c and 0.06 along b, with a root mean square of 1.59.", "The resistivity times λ is 20.7 × 10⁻¹⁶ Ω m² along a, 179 along c and 31000 along b, with a harmonic mean of 55.5. A product of over 999 isn't given as a value, since it is only rough, and the k-mesh's noise can make it far too low.", "The mean plasma frequency is 1.02 eV for the majority spin and 1.22 eV for the minority spin, which add in squares. In these sums the two spins have 0.26 and 0.07 states per eV and atom, with root-mean-square velocities of 1.90 and 4.19 × 10⁵ m/s. With one relaxation time, the current's spin polarisation is 17%, in favour of the minority spin.", "A plasma frequency under 0.2 eV may be mostly the k-mesh's noise.", "Its free electrons move almost only along one direction. Such a metal often opens a gap by a Peierls distortion, which needs a larger cell or less symmetry than the relaxation allows.", "The remaining notes are on the crystal's structure and ground state.", "The magnetic order is undecided, since the lowest states are too close to rank with confidence."]}, "run_times": {"this_property": ["r²SCAN single point with band energies, 8 runs (12 atoms, 432 k-points, spin-polarised): from 17 s (bands at 68 k-points) to 86 s (bands at 320 k-points) on 16 vCPUs, summing to 5.3 min.", "BoltzTraP2, band interpolation and Boltzmann transport, 4 runs (12 atoms, 13 bands): from 4 s (68 irreducible k-points) to 11 s (898 irreducible k-points) on 4 vCPUs (Intel Xeon), summing to 23 s.", "Together these used 87 vCPU-minutes."]}}